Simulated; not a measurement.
{"material": "Ti₅Sn₃ on SiGe(001)", "family": "metallic compounds on silicon and germanium", "design": {"semiconductor": "SiGe", "face": "(001)", "contact": "Ti5Sn3"}, "name": "Ti₅Sn₃ on SiGe(001)", "semiconductor": "SiGe", "semiconductor_face": "(001)", "contact": "Ti5Sn3", "contact_structure": "relaxed from COD 1541129", "contact_space_group": "P6_3/mcm", "spin": "none, so any magnetic order is left out", "terminating_element": null, "segregated_element": null, "method": "Periodic cells of alternating semiconductor and contact, each with two interfaces and its own orientation of the contact, which takes the strain. The learned potential PET-MAD chose each cell's endings and arrangement. Our DFT code then relaxed all but the semiconductor's middle in r²SCAN (PAW, 480 eV). A barrier joins r²SCAN's Fermi level to the bulk's HSE06 band edges through the electrostatic potential in that middle, with spin–orbit coupling in the valence edge. It and the interface energy are means of the cell's two interfaces. The interface energy is against the bulk semiconductor and the strained contact, whose strain energy is the learned potential's, at the chemical potentials given, and against the pure element for any added atoms. A relaxation has settled once its forces are under 0.12 eV/Å and the next step promises under 0.03 eV, or once they are under 0.35 eV/Å and two steps have gained under 0.03 eV.", "check_against_measurements": {"summary": "This method failed its comparison with measurements on such contacts. Against published barriers of 12 compound contacts on Si and Ge, half of them sputtered nitrides and most with one reading, it was 0.30 eV off (root mean square). The difference between two contacts was 0.36 eV off, which is worse than the 0.26 eV of predicting none, and had the right sign in only 7 of 18 pairs that differ by 0.2 eV or more. Three of the nitrides, including the worst miss, had an amorphous layer at the interface, which the calculation lacks, but it fails without them too. SiGe and interface energies are unchecked. So these values are this method's, and aren't known to be a real contact's.", "properties": {}}, "notes": ["every interface is clean and at 0 K; the search lets the outer 3 to 4 Å of each crystal mix, which for a reactive metal can take up most or all of the contact, as that may be only 11 Å thick", "the search is short and can miss the lowest arrangement, and the barriers have no image lowering or band bending", "the k-mesh is shifted to leave out the zone's centre, so states at a band's very edge aren't sampled; a negative barrier means that the Fermi level lies in the band, and its size is rough", "VASP supplied the band edges' small steps from the k-mesh to the true extrema, and the spin–orbit shift", "SiGe is an ordered crystal, which stands for the alloy with equal parts"], "caution": "Some of these results are doubtful; see the notes after them.", "electron_barrier_eV": 0.76, "hole_barrier_eV": 0.28, "hse06_band_gap_eV": 1.03, "interface_energy_J_per_m2": -0.01, "values_are": "means over the cells", "cells_without_a_result": 0, "barrier_standard_error_eV": 0.15, "barrier_standard_error_is": "from the difference between a cell's two interfaces", "chemical_potentials_against_the_elements_eV": {"Si": 0.01, "Ge": 0.01, "Ti": -0.35, "Sn": -0.6}, "cells": [{"contact_face": "(10-10)", "contact_strains_percent": [3.5, 2.2], "area_angstrom2": 92.2, "formula": "Ge55Si49Sn27Ti52", "electron_barrier_eV": 0.76, "hole_barrier_eV": 0.28, "interface_energy_J_per_m2": -0.01, "rough_electron_barriers_at_the_semiconductors_upper_and_lower_faces_from_the_field_in_its_middle_eV": [0.6, 0.91], "k_mesh": [6, 2, 1], "largest_force_eV_per_angstrom": 0.069, "relaxation_settled": true, "thickest_mixed_layer_angstrom": 2.6, "contact_atoms": 79, "contact_atoms_over_3.6_angstrom_from_the_semiconductors": 47, "structure_from_the_learned_potential": {"lattice_angstrom": [[3.921, 3.921, 0.0], [-11.762, 11.762, 0.0], [5.766, -5.388, 39.802]], "species": ["Sn", "Sn", "Sn", "Sn", "Ti", "Ti", "Ti", "Ti", "Ti", "Ti", "Ti", "Ti", "Ge", "Ti", "Sn", "Ti", "Ti", "Ti", "Sn", "Sn", "Ge", "Ge", "Ge", "Ge", "Ge", "Si", "Si", "Si", "Si", "Si", "Si", "Ge", "Ge", "Ge", "Ge", "Ge", "Ge", "Si", "Si", "Si", "Si", "Si", "Si", "Ge", "Ge", "Ge", "Ge", "Ge", "Ge", "Si", "Si", "Si", "Si", "Si", "Si", "Ge", "Ge", "Ge", "Ge", "Ge", "Ge", "Si", "Si", "Si", "Si", "Si", "Si", "Ge", "Ge", "Ge", "Ge", "Ge", "Ge", "Si", "Si", "Si", "Si", "Si", "Si", "Ge", "Ge", "Ge", "Ge", "Ge", "Ge", "Si", "Si", "Si", "Si", "Si", "Si", "Ge", "Ge", "Ge", "Ge", "Ge", "Ge", "Si", "Si", "Si", "Si", "Si", "Si", "Ge", "Ge", "Ge", "Ge", "Ge", "Ge", "Si", "Si", "Si", "Si", "Si", "Si", "Ge", "Ge", "Ge", "Ge", "Ti", "Ti", "Ti", "Ti", "Ti", "Ti", "Ti", "Ti", "Ge", "Si", "Ge", "Ge", "Ti", "Sn", "Ti", "Sn", "Sn", "Sn", "Ti", "Ti", "Ti", "Ti", "Ti", "Ti", "Ti", "Ti", "Ti", "Ti", "Sn", "Sn", "Sn", "Sn", "Sn", "Sn", "Sn", "Sn", "Ti", "Ti", "Ti", "Ti", "Ti", "Ti", "Ti", "Ti", "Ti", "Ti", "Sn", "Sn", "Ti", "Ti", "Sn", "Sn", "Ti", "Ti", "Ti", "Ti", "Ti", "Ti", "Ti", "Ti", "Sn", "Sn", "Sn", "Sn"], "cartesian_positions_angstrom": [[-6.602, 13.91, -14.201], [-0.686, 7.966, -14.297], [-5.064, 8.45, -14.234], [0.852, 2.464, -14.164], [-1.882, 3.28, -13.73], [0.092, 5.239, -13.714], [-7.768, 9.26, -13.681], [-5.774, 11.189, -13.702], [-2.608, 9.881, -13.369], [-3.177, 6.535, -13.287], [3.195, 3.984, -13.171], [-8.948, 12.334, -13.096], [-7.373, 10.861, -11.611], [-6.142, 13.516, -11.527], [-1.562, 4.951, -11.516], [-5.418, 8.982, -11.486], [0.607, 2.764, -11.437], [-0.431, 7.851, -11.541], [1.75, 5.607, -11.359], [-4.027, 11.477, -11.358], [-5.028, 6.435, -11.21], [-10.747, 12.028, -11.166], [-2.966, 8.285, -11.194], [-8.595, 14.05, -10.977], [-0.998, 6.583, -9.308], [-6.626, 9.872, -9.191], [-2.97, 5.088, -9.256], [1.628, 1.941, -9.14], [-9.076, 9.777, -9.101], [1.262, 5.705, -8.826], [-5.116, 6.02, -8.832], [-5.879, 11.764, -7.764], [-9.722, 11.73, -7.748], [-5.887, 8.006, -7.705], [1.92, 3.778, -7.611], [-1.912, 8.034, -7.547], [-2.048, 3.701, -7.559], [-7.86, 7.794, -6.299], [-7.804, 11.814, -6.281], [-0.015, 7.839, -6.149], [-3.945, 7.884, -6.277], [0.049, -0.018, -6.306], [-0.033, 3.899, -6.243], [-7.841, 9.802, -4.852], [-7.841, 13.722, -4.852], [-3.921, 5.881, -4.852], [-3.921, 9.802, -4.852], [0.0, 1.96, -4.852], [0.0, 5.881, -4.852], [-5.881, 5.881, -3.465], [-5.881, 9.802, -3.465], [1.96, 5.881, -3.465], [-1.96, 5.881, -3.465], [-9.802, 9.802, -3.465], [1.96, 1.96, -3.465], [-5.881, 7.841, -2.079], [-5.881, 11.762, -2.079], [-1.96, 3.921, -2.079], [-1.96, 7.841, -2.079], [-9.802, 11.762, -2.079], [1.96, 3.921, -2.079], [0.0, 7.841, -0.693], [-3.921, 7.841, -0.693], [0.0, 0.0, -0.693], [0.0, 3.921, -0.693], [-3.921, 11.762, -0.693], [-7.841, 11.762, -0.693], [-3.921, 5.881, 0.693], [-3.921, 9.802, 0.693], [0.0, 1.96, 0.693], [0.0, 5.881, 0.693], [-7.841, 9.802, 0.693], [-7.841, 13.722, 0.693], [1.96, 5.881, 2.079], [-1.96, 5.881, 2.079], [-9.802, 9.802, 2.079], [1.96, 1.96, 2.079], [-5.881, 5.881, 2.079], [-5.881, 9.802, 2.079], [-1.96, 3.921, 3.465], [-1.96, 7.841, 3.465], [-9.802, 11.762, 3.465], [1.96, 3.921, 3.465], [-5.881, 7.841, 3.465], [-5.881, 11.762, 3.465], [0.0, 0.0, 4.852], [0.0, 3.921, 4.852], [-3.921, 11.762, 4.852], [-7.841, 11.762, 4.852], [0.0, 7.841, 4.852], [-3.921, 7.841, 4.852], [0.045, 1.962, 6.257], [0.027, 5.874, 6.269], [-7.854, 9.797, 6.286], [-7.865, 13.729, 6.271], [-3.937, 5.878, 6.184], [-3.939, 9.802, 6.208], [-5.89, 5.902, 7.542], [-2.014, 5.873, 7.575], [-5.848, 9.786, 7.648], [-1.885, 1.948, 7.671], [-5.928, 13.7, 7.691], [1.964, 2.0, 7.737], [-2.004, 7.874, 8.872], [-5.833, 7.787, 8.99], [-1.96, 3.936, 9.01], [-9.791, 11.76, 9.086], [-5.868, 11.712, 9.083], [1.982, 3.978, 9.175], [-0.064, 7.268, 10.162], [-7.768, 8.267, 10.343], [-0.103, 4.771, 10.323], [-3.867, 7.682, 10.396], [-7.831, 11.116, 10.404], [-11.621, 11.663, 10.712], [-5.148, 9.075, 11.997], [-6.38, 14.059, 12.033], [-0.876, 8.615, 12.084], [0.223, 1.996, 12.013], [1.784, 4.189, 12.02], [-1.9, 3.772, 12.09], [-5.808, 11.586, 12.12], [-7.744, 9.622, 12.418], [-2.808, 10.548, 12.519], [-0.256, 6.087, 12.416], [-8.943, 12.686, 12.534], [-3.293, 6.979, 12.72], [-8.819, 14.711, 14.179], [-10.924, 12.567, 14.236], [-2.977, 8.764, 14.549], [-5.039, 6.676, 14.571], [0.374, 3.323, 14.48], [1.601, 6.023, 14.47], [-5.49, 9.206, 14.62], [-4.308, 11.908, 14.618], [-1.761, 5.335, 14.573], [-7.464, 11.349, 14.583], [-6.296, 14.058, 14.61], [-0.486, 8.049, 14.661], [3.189, 4.523, 16.312], [-2.759, 10.397, 16.532], [-9.153, 12.928, 16.202], [-3.262, 6.984, 16.424], [-7.888, 9.677, 16.888], [-2.003, 3.745, 16.862], [-5.908, 11.644, 16.944], [-0.059, 5.732, 16.832], [-6.705, 14.391, 17.309], [-0.788, 8.434, 17.441], [0.742, 3.022, 17.271], [-5.195, 8.925, 17.432], [2.063, 5.571, 18.767], [-3.82, 11.506, 18.892], [-8.1, 11.837, 18.753], [-2.164, 5.889, 18.83], [-8.877, 14.594, 19.129], [-2.998, 8.692, 19.186], [-10.851, 12.642, 19.13], [-4.954, 6.726, 19.188], [-0.328, 4.046, 19.786], [-6.289, 10.052, 19.935], [-5.684, 13.344, 19.804], [0.281, 7.361, 19.954], [2.441, 5.235, 21.436], [-3.428, 11.084, 21.526], [1.251, 2.507, 21.442], [-4.653, 8.392, 21.478], [-8.438, 12.197, 21.437], [-2.585, 6.306, 21.492], [-7.243, 14.923, 21.45], [-1.368, 9.009, 21.48], [0.221, 7.476, 23.115], [-5.593, 13.272, 22.996], [-0.35, 4.16, 23.006], [-6.217, 9.942, 23.145], [-10.845, 12.647, 23.76], [-4.954, 6.733, 23.762], [-8.892, 14.618, 23.755], [-3.003, 8.7, 23.784], [2.064, 5.666, 24.102], [-3.808, 11.456, 24.172], [-2.166, 5.947, 24.162], [-8.049, 11.805, 24.117]]}, "structure_relaxed_in_r2scan": {"lattice_angstrom": [[3.921, 3.921, 0.0], [-11.762, 11.762, 0.0], [5.835, -5.474, 39.751]], "species": ["Sn", "Sn", "Sn", "Sn", "Ti", "Ti", "Ti", "Ti", "Ti", "Ti", "Ti", "Ti", "Ge", "Ti", "Sn", "Ti", "Ti", "Ti", "Sn", "Sn", "Ge", "Ge", "Ge", "Ge", "Ge", "Si", "Si", "Si", "Si", "Si", "Si", "Ge", "Ge", "Ge", "Ge", "Ge", "Ge", "Si", "Si", "Si", "Si", "Si", "Si", "Ge", "Ge", "Ge", "Ge", "Ge", "Ge", "Si", "Si", "Si", "Si", "Si", "Si", "Ge", "Ge", "Ge", "Ge", "Ge", "Ge", "Si", "Si", "Si", "Si", "Si", "Si", "Ge", "Ge", "Ge", "Ge", "Ge", "Ge", "Si", "Si", "Si", "Si", "Si", "Si", "Ge", "Ge", "Ge", "Ge", "Ge", "Ge", "Si", "Si", "Si", "Si", "Si", "Si", "Ge", "Ge", "Ge", "Ge", "Ge", "Ge", "Si", "Si", "Si", "Si", "Si", "Si", "Ge", "Ge", "Ge", "Ge", "Ge", "Ge", "Si", "Si", "Si", "Si", "Si", "Si", "Ge", "Ge", "Ge", "Ge", "Ti", "Ti", "Ti", "Ti", "Ti", "Ti", "Ti", "Ti", "Ge", "Si", "Ge", "Ge", "Ti", "Sn", "Ti", "Sn", "Sn", "Sn", "Ti", "Ti", "Ti", "Ti", "Ti", "Ti", "Ti", "Ti", "Ti", "Ti", "Sn", "Sn", "Sn", "Sn", "Sn", "Sn", "Sn", "Sn", "Ti", "Ti", "Ti", "Ti", "Ti", "Ti", "Ti", "Ti", "Ti", "Ti", "Sn", "Sn", "Ti", "Ti", "Sn", "Sn", "Ti", "Ti", "Ti", "Ti", "Ti", "Ti", "Ti", "Ti", "Sn", "Sn", "Sn", "Sn"], "cartesian_positions_angstrom": [[-6.685, 13.976, -14.209], [-0.741, 8.038, -14.262], [-5.179, 8.544, -14.263], [0.766, 2.579, -14.149], [-1.965, 3.378, -13.648], [0.003, 5.338, -13.625], [-7.86, 9.306, -13.698], [-5.875, 11.27, -13.689], [-2.682, 9.916, -13.409], [-3.28, 6.667, -13.279], [3.174, 4.03, -13.124], [-9.133, 12.426, -13.08], [-7.532, 10.937, -11.66], [-6.186, 13.576, -11.517], [-1.691, 5.105, -11.466], [-5.543, 9.101, -11.518], [0.551, 2.81, -11.42], [-0.512, 7.955, -11.488], [1.696, 5.664, -11.353], [-4.076, 11.532, -11.421], [-5.093, 6.559, -11.238], [-10.842, 12.056, -11.067], [-3.071, 8.402, -11.148], [-8.665, 14.075, -10.972], [-0.887, 6.587, -9.25], [-6.614, 9.849, -9.15], [-3.058, 5.031, -9.223], [1.623, 1.935, -9.103], [-9.053, 9.774, -9.096], [1.337, 5.692, -8.783], [-5.173, 6.033, -8.847], [-5.884, 11.754, -7.758], [-9.724, 11.698, -7.732], [-5.893, 8.002, -7.673], [1.932, 3.76, -7.579], [-1.919, 8.031, -7.546], [-2.02, 3.708, -7.529], [-7.866, 7.792, -6.287], [-7.801, 11.814, -6.269], [-0.012, 7.838, -6.134], [-3.952, 7.874, -6.256], [0.058, -0.021, -6.285], [-0.014, 3.908, -6.221], [-7.841, 9.802, -4.852], [-7.841, 13.722, -4.852], [-3.921, 5.881, -4.852], [-3.921, 9.802, -4.852], [0.0, 1.96, -4.852], [0.0, 5.881, -4.852], [-5.881, 5.881, -3.465], [-5.881, 9.802, -3.465], [1.96, 5.881, -3.465], [-1.96, 5.881, -3.465], [-9.802, 9.802, -3.465], [1.96, 1.96, -3.465], [-5.881, 7.841, -2.079], [-5.881, 11.762, -2.079], [-1.96, 3.921, -2.079], [-1.96, 7.841, -2.079], [-9.802, 11.762, -2.079], [1.96, 3.921, -2.079], [0.0, 7.841, -0.693], [-3.921, 7.841, -0.693], [0.0, 0.0, -0.693], [0.0, 3.921, -0.693], [-3.921, 11.762, -0.693], [-7.841, 11.762, -0.693], [-3.921, 5.881, 0.693], [-3.921, 9.802, 0.693], [0.0, 1.96, 0.693], [0.0, 5.881, 0.693], [-7.841, 9.802, 0.693], [-7.841, 13.722, 0.693], [1.96, 5.881, 2.079], [-1.96, 5.881, 2.079], [-9.802, 9.802, 2.079], [1.96, 1.96, 2.079], [-5.881, 5.881, 2.079], [-5.881, 9.802, 2.079], [-1.96, 3.921, 3.465], [-1.96, 7.841, 3.465], [-9.802, 11.762, 3.465], [1.96, 3.921, 3.465], [-5.881, 7.841, 3.465], [-5.881, 11.762, 3.465], [0.0, 0.0, 4.852], [0.0, 3.921, 4.852], [-3.921, 11.762, 4.852], [-7.841, 11.762, 4.852], [0.0, 7.841, 4.852], [-3.921, 7.841, 4.852], [0.041, 1.96, 6.25], [0.026, 5.876, 6.26], [-7.853, 9.797, 6.275], [-7.865, 13.734, 6.267], [-3.926, 5.882, 6.177], [-3.945, 9.8, 6.199], [-5.888, 5.889, 7.508], [-2.006, 5.885, 7.569], [-5.854, 9.779, 7.635], [-1.892, 1.953, 7.649], [-5.918, 13.711, 7.671], [1.961, 2.02, 7.726], [-1.993, 7.889, 8.866], [-5.851, 7.765, 8.966], [-1.969, 3.937, 8.998], [-9.802, 11.774, 9.072], [-5.879, 11.717, 9.06], [1.952, 4.01, 9.184], [-0.066, 7.237, 10.154], [-7.79, 8.242, 10.331], [-0.153, 4.843, 10.275], [-3.869, 7.608, 10.334], [-7.818, 11.117, 10.397], [-11.555, 11.675, 10.75], [-5.143, 9.077, 11.953], [-6.377, 14.043, 12.046], [-0.928, 8.591, 12.102], [0.244, 2.063, 11.926], [1.82, 4.285, 11.92], [-1.869, 3.725, 12.076], [-5.804, 11.566, 12.136], [-7.733, 9.611, 12.39], [-2.8, 10.608, 12.454], [-0.308, 6.061, 12.442], [-8.961, 12.62, 12.447], [-3.318, 6.965, 12.65], [-8.842, 14.704, 14.079], [-10.944, 12.58, 14.168], [-2.988, 8.784, 14.481], [-5.049, 6.667, 14.52], [0.345, 3.336, 14.441], [1.617, 6.015, 14.469], [-5.526, 9.213, 14.606], [-4.315, 11.919, 14.628], [-1.803, 5.332, 14.586], [-7.485, 11.334, 14.578], [-6.32, 14.073, 14.632], [-0.498, 8.004, 14.714], [3.178, 4.477, 16.279], [-2.746, 10.39, 16.519], [-9.183, 12.944, 16.134], [-3.281, 7.014, 16.411], [-7.906, 9.682, 16.879], [-2.046, 3.759, 16.849], [-5.933, 11.658, 16.929], [-0.089, 5.738, 16.793], [-6.728, 14.398, 17.32], [-0.814, 8.448, 17.44], [0.711, 3.012, 17.24], [-5.203, 8.934, 17.411], [2.037, 5.564, 18.704], [-3.833, 11.502, 18.857], [-8.141, 11.866, 18.707], [-2.19, 5.905, 18.788], [-8.914, 14.61, 19.118], [-3.012, 8.698, 19.176], [-10.887, 12.65, 19.124], [-4.976, 6.744, 19.174], [-0.368, 4.045, 19.768], [-6.333, 10.079, 19.926], [-5.684, 13.329, 19.807], [0.278, 7.355, 19.927], [2.412, 5.255, 21.379], [-3.455, 11.108, 21.521], [1.234, 2.505, 21.438], [-4.669, 8.4, 21.453], [-8.445, 12.178, 21.419], [-2.572, 6.312, 21.467], [-7.273, 14.924, 21.432], [-1.373, 9.026, 21.453], [0.219, 7.438, 23.054], [-5.594, 13.265, 22.952], [-0.43, 4.166, 22.957], [-6.252, 9.959, 23.114], [-10.858, 12.63, 23.747], [-4.988, 6.747, 23.739], [-8.897, 14.601, 23.755], [-3.023, 8.71, 23.748], [2.03, 5.633, 24.052], [-3.83, 11.462, 24.194], [-2.217, 5.955, 24.15], [-8.056, 11.802, 24.124]]}}], "notes_on_the_results": {"notes": ["the chemical potentials given are in the middle of the range that the two crystals allow; the search could add or remove atoms at those, as if from a reservoir, and the interface energy includes what that gained; had the two crystals been their only source, with pure elements left over, the same cells would give about 0.2 J/m², or less if those elements reacted in turn", "at hole barriers under 0.13 eV the Fermi level is inside r²SCAN's own valence band, whose holes may hold the barrier up", "in its cell the two crystals have mixed, so the interface isn't abrupt: the barrier there is that of the mixed layer found, and not of the contact's own crystal and face, and the interface energy includes the heat of that reaction, as far as this thin cell and short search let it go"]}, "run_times": ["structure search with the learned potential PET-MAD (183 atoms): 702 s on 16 vCPUs (AMD EPYC).", "r²SCAN relaxation in our DFT code (183 atoms): 658 s on 16 vCPUs (AMD EPYC).", "r²SCAN single point in our DFT code (183 atoms): 354 s on 60 vCPUs (AMD EPYC)."]}